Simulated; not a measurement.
{"formula": "MgInAlO4", "space_group": "P4_122", "property": "lattice thermal conductivity", "of": {"temperature_K": 600}, "method": {"name": "the phonons' Boltzmann equation with three-phonon, four-phonon and isotope scattering, and wave-like tunnelling between branches, on forces from r²SCAN", "program": "The DFT code, phono3py 4.13 and FourPhonon 1.3, with our own scripts for the force constants", "known_error": "In our test of r²SCAN near 300 K on 44 crystals that are bonded in three dimensions, it lay typically 13% above single crystals' measured values and 50% above polycrystals', and one in ten was off by a factor of 2."}, "notes": ["The crystal is taken as perfectly ordered, and any mixing of its elements on one kind of site, as in a solid solution, would usually lower the conductivity, and greatly if their masses differ widely.", "The conductivity is a mean over directions, for the perfect lattice as it is at 0 K, whether or not that survives to this temperature.", "The force constants were fitted to the forces in 50 randomly displaced supercells, with Born charges found by perturbation theory with r²SCAN.", "The strongest bonds set the cubic forces' share, which says little of a loosely held atom.", "The carriers' medians are weighted by the heat that each mode carries, and that of the free path needn't be the product of the other two. These medians follow whichever modes still carry the heat, so more scattering can raise them.", "Branches are counted from the lowest at each wavevector.", "The phonons' mesh has 245 wavevectors, and a listed mode's share of the heat is that of all its equivalent wavevectors together. The modes nearest Γ also stand for the longer waves that the mesh misses, so their shares, and those of the lowest frequencies, depend on the mesh.", "Tunnelling between branches is in the conductivity, and is left out of the shares of the heat and of the medians.", "An element's sites are numbered in the order in which the structure lists them.", "Wavevectors q are in the reciprocal axes of the conventional cell.", "The remaining notes are on the crystal's structure and ground state.", "The gap in r²SCAN is typically 20 to 30% too narrow, by our tests."], "values": {"conductivity_W_per_m_K": 8.6, "conductivity_by_axis_W_per_m_K": {"a": 8.4, "b": 8.4, "c": 9.1}, "isotopically_pure_conductivity_W_per_m_K": 8.7, "conductivity_in_100_nm_grains_W_per_m_K": 5.7, "conductivity_by_axis_within_one_100_nm_grain_W_per_m_K": {"a": 5.6, "b": 5.6, "c": 6.0}, "frequency_below_which_heat_is_carried_in_100_nm_grains_cm-1": {"50%": 92, "90%": 264}, "percent_of_heat_by_the_lowest_three_branches_in_100_nm_grains": 64, "lattice_thermal_diffusivity_mm2_per_s": 2.5, "isochoric_heat_capacity_MJ_per_m3_K": 3.5, "heat_carriers": {"median_free_path_nm": 45, "median_speed_km_per_s": 4.1, "median_lifetime_ps": 10, "percent_of_heat_capacity_that_carries_half_the_heat": 0.54}, "frequency_below_which_heat_is_carried_cm-1": {"50%": 75, "90%": 219}, "percent_of_heat_by_frequency_cm-1": {"0 to 50": 23, "50 to 100": 47, "100 to 150": 16, "150 to 200": 3, "200 to 250": 3, "250 to 300": 4, "over 300": 4}, "percent_of_heat_by_branch": {"1": 21, "2": 32, "3": 23, "4": 4, "5": 2, "6": 1, "7 to 84": 17}, "modes_that_carry_the_most_heat": [{"branch": 2, "at": "q = (1/7, 0, 0)", "equivalent_wavevectors": 4, "frequency_cm-1": 38, "speed_km_per_s": 4.7, "lifetime_ps": 61, "percent_of_heat": 7.3}, {"branch": 3, "at": "q = (1/7, 0, 0)", "equivalent_wavevectors": 4, "frequency_cm-1": 62, "speed_km_per_s": 7.5, "lifetime_ps": 20, "percent_of_heat": 6.0}, {"branch": 3, "at": "q = (1/7, 0, 1/5)", "equivalent_wavevectors": 8, "frequency_cm-1": 88, "speed_km_per_s": 7.3, "lifetime_ps": 10, "percent_of_heat": 5.1}, {"branch": 2, "at": "q = (1/7, 0, 1/5)", "equivalent_wavevectors": 8, "frequency_cm-1": 44, "speed_km_per_s": 4.1, "lifetime_ps": 23, "percent_of_heat": 3.6}, {"branch": 2, "at": "q = (0, 0, 1/5)", "equivalent_wavevectors": 2, "frequency_cm-1": 38, "speed_km_per_s": 4.6, "lifetime_ps": 60, "percent_of_heat": 3.5}, {"branch": 1, "at": "q = (0, 0, 1/5)", "equivalent_wavevectors": 2, "frequency_cm-1": 38, "speed_km_per_s": 4.7, "lifetime_ps": 58, "percent_of_heat": 3.4}, {"branch": 2, "at": "q = (1/7, 1/7, 1/5)", "equivalent_wavevectors": 8, "frequency_cm-1": 65, "speed_km_per_s": 4.4, "lifetime_ps": 18, "percent_of_heat": 3.0}, {"branch": 2, "at": "q = (1/7, 1/7, 0)", "equivalent_wavevectors": 4, "frequency_cm-1": 53, "speed_km_per_s": 4.4, "lifetime_ps": 29, "percent_of_heat": 2.6}], "heat_capacity_weighted_anharmonic_linewidth_percent_of_frequency": 2.6, "cubic_forces_at_classical_thermal_displacements_percent_of_harmonic": 20, "four_phonon_percent_of_heat_carrying_phonons_scattering": 5, "tunnelling_percent_of_conductivity": 11}, "structure": {"cell": {"a": 6.01, "c": 8.382}, "sites": [["Mg", "4a", 0, 0.2541, 0], ["In", "4c", 0.2503, 0.2503, 0.375], ["Al", "4b", 0.5, 0.2535, 0], ["O", "8d", 0.039, 0.2668, 0.7528], ["O", "8d", 0.2671, 0.4764, 0.9782]], "relaxed_in": "r²SCAN", "starting_structure": "a calculated one from the Open Quantum Materials Database"}, "ground_state": {"method": "r²SCAN", "program": "dft", "energy_above_hull_meV_per_atom": 26, "magnetic_order": "none"}, "notes_on_the_results": {"notes": ["The conductivity would be 5% higher without four-phonon scattering, and unchanged in the relaxation-time approximation.", "Our own correction for the longest sound waves, which phono3py's mesh samples poorly, gives 16% of the conductivity.", "The grains' walls are taken to scatter every phonon. The conductivity in grains includes 0.99 W/(m K) of tunnelling, which was calculated again with the walls' scattering added to the modes' widths. The values by axis within one grain include tunnelling.", "Tunnelling isn't calculated again for the mean values without four-phonon scattering and with one isotope of each element, but is held at 0.98 W/(m K).", "By the fitted force constants, the lowest optical mode at Γ is 120 cm⁻¹, moving the atoms mostly perpendicular to c, with 80% of its kinetic energy on In and 13% on O; and the lowest mode of the waves that double the cell, at X, is 78 cm⁻¹, moving the atoms mostly perpendicular to c, with 63% of its kinetic energy on In, 22% on O (13% on O2) and 12% on Al. A mode can be low because its atoms are heavy, so these shares needn't show which atom is held most loosely.", "A separate calculation of its harmonic spectrum, by frozen waves, found no imaginary mode at its own wavevectors."]}, "run_times": {"this_property": ["Drawing of randomly displaced supercells: 3 s on 4 vCPUs (Intel Xeon).", "r²SCAN single point, 54 runs: from 8 s (112 atoms, 2 k-points) to 21 s (140 atoms, 4 k-points) on 16 vCPUs (AMD EPYC), summing to 12 min.", "r²SCAN DFPT permittivity and Born charges with their ground state (28 atoms, 36 k-points, further k-points of its own for the field's response): 23 s on 16 vCPUs (AMD EPYC).", "phono3py and FourPhonon, phonon Boltzmann transport with three-phonon scattering and randomly sampled four-phonon processes, after a fit of force constants to given forces (28 atoms, 245 three-phonon q-points): 5.4 min on 16 vCPUs (AMD EPYC).", "Together these used 4.7 vCPU-hours."]}}